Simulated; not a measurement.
{"formula": "Ca3AgGa2", "space_group": "P4/mmm", "property": "electric field gradients and quadrupole couplings", "method": {"name": "r²SCAN", "program": "dft", "known_error": "In our tests on 74 crystals, 83 quadrupole couplings of various elements lay typically 10% from the measured ones, and within 25% four times in five, though small ones can be far off."}, "notes": ["The gradients are for atoms at rest. Vzz is the tensor's principal value of largest size. A coupling is the size of eQVzz/h, for the isotope's tabulated quadrupole moment Q (Stone, IAEA, INDC(NDS)-0833, 2021). A site's number counts its element's sites in the structure's order."], "caution": "Some of these results are doubtful; see the notes after them.", "values": {"sites": {"Ca1": {"Vzz_1e21_V_per_m2": 0.43, "asymmetry": 0.0, "isotope": "43Ca", "quadrupole_coupling_size_MHz": 0.429, "highest_NQR_line_MHz": 0.092}, "Ca2": {"Vzz_1e21_V_per_m2": -0.6, "asymmetry": 0.0, "isotope": "43Ca", "quadrupole_coupling_size_MHz": 0.595, "highest_NQR_line_MHz": 0.127}, "Ag": {"Vzz_1e21_V_per_m2": null}, "Ga": {"Vzz_1e21_V_per_m2": -0.4, "asymmetry": 0.0, "Vzz_axis": "along c", "isotope": "69Ga", "quadrupole_coupling_size_MHz": 1.66, "highest_NQR_line_MHz": 0.832}}}, "structure": {"cell": {"a": 3.662, "c": 10.979}, "sites": [["Ca", "1a", 0, 0, 0], ["Ca", "2g", 0, 0, 0.3292], ["Ag", "1d", 0.5, 0.5, 0.5], ["Ga", "2h", 0.5, 0.5, 0.1613]], "relaxed_in": "r²SCAN", "starting_structure": "a calculated one from the Alexandria database"}, "ground_state": {"method": "r²SCAN", "program": "dft", "energy_above_hull_meV_per_atom": 43, "magnetic_order": "none"}, "notes_on_the_results": {"notes": ["In 10²¹ V/m², Vzz comes out as +0.04 (asymmetry 0.00) at Ag. That isn't given as a value, since it changes much with the k-points.", "At Ga, a coarser mesh of k-points changes the gradient by 22%.", "By Löwdin's projections, Ga's p orbital along the axis of Vzz holds 0.83 electrons, and the two across it 0.77 each on average. These counts move charge from anions to cations, so they compare only between sites with like neighbours, and to about 0.03 electron. In our tests an imbalance of under 0.2 electron followed the gradient poorly.", "At Ca1 and Ca2, a coarser mesh of k-points may change the gradient by up to a quarter, or by 0.04 × 10²¹ V/m² where it is small."]}, "run_times": {"this_property": ["r²SCAN single point with electric field gradients (6 atoms, 2,560 k-points): 14 s on 16 vCPUs (Intel Xeon).", "r²SCAN single point with electric field gradients (6 atoms, 1,152 k-points): 24 s on 4 vCPUs (Intel Xeon).", "r²SCAN single point (6 atoms, 588 k-points): 27 s on 4 vCPUs (Intel Xeon).", "Together these used 7.1 vCPU-minutes."]}}